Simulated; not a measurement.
{"material": "amorphous SiO₂/largely crystalline HfO₂ with an oxide layer of 75% Nd and 25% Sm", "family": "dipole layers between amorphous silica and largely crystalline hafnia", "design": {"dopant": "Sm", "codopant": "Nd", "share": 75}, "added_cations_1e14_per_cm2": {"Nd": 5.44, "Sm": 1.81}, "method": "Learned potentials made this structure. NEP89 quenched the two films, and PET-MAD relaxed them, and then, with every mass set to 25 u, melted the middle of the stack at 5000 K, held it at 3200 K for 4.5 ps, cooled it to 1400 K in 9 ps and then to 100 K, and relaxed it. r²SCAN in our DFT code at 500 eV (PAW, Γ point, dipole correction) then relaxed it for up to 12 steps, towards 0.12 eV/Å. Atoms tagged 0 stayed where the potentials put them, and those tagged 2 moved as one body. The undoped stacks' and crystalline oxides' values were calculated beforehand in our DFT code, with the same PAW files. A threshold shift is the vacuum step of a blank, which is the same stack with a layer of HfO₂, less this stack's. The learned potential is poor for open 4f shells, so it melted La in place of Nd, and only the DFT relaxation tells the two apart. There Nd is trivalent, with its 4f electrons held in the core, so their levels are left out of the gap. The learned potential is poor for open 4f shells, so it melted Y in place of Sm, and only the DFT relaxation tells the two apart. There Sm is trivalent, with its 4f electrons held in the core, so their levels are left out of the gap.", "check_against_measurements": "This method missed its check: for six elements, differences between mean shifts were 0.32 V off, where 0.25 was allowed and predicting no change gives 0.44. That supports a large change's direction, and not its size. The other quantities are unchecked. No measured shift was compared for Nd. No measured shift was compared for Sm.", "limits": "There is no silicon channel, gate metal or fixed charge, and the layer was put at the interface by hand. The potentials have no explicit long-range electrostatics. PET-MAD's energies favour large dipoles more than r²SCAN's do, so it probably exaggerates differences between layers. The slab's free faces can set its gap. The melt's height is fixed by an assumed volume for each oxide, which the added thickness mostly repeats.", "note": "This is one small glass. Its step scatters from glass to glass by 0.6 to 1.2 V, depending on the layer, so only the mean of many is a prediction. A state's shares are as our DFT code divides it among the atoms, and another division would give other shares.", "caution": "Some of these results are doubtful; see the notes after them.", "zero_of_the_shifts": "The blank only adds HfO₂ to HfO₂, which should shift nothing, yet its vacuum step lies 0.26 ± 0.05 V from that of the stack with no layer, for an unknown cause. So the zero of these shifts is unsure by about that much, and those from the blank were mostly more negative than the measured ones.", "threshold_shift_of_all_cells_V": {"mean": -0.48, "standard_error": 0.07, "cells": 128, "mean_from_the_stack_with_no_layer": -0.215}, "r2SCAN": {"vacuum_step_hafnia_less_silica_eV": -2.28, "slab_gap_eV": 3.76, "highest_filled_state_shares": {"Si": 0.04, "O": 0.94, "Hf": 0.0, "Sm": 0.0, "Nd": 0.02}, "lowest_empty_state_shares": {"Si": 0.0, "O": 0.39, "Hf": 0.6, "Sm": 0.0, "Nd": 0.0}, "threshold_shift_V": 0.679, "largest_force_left_eV_per_angstrom": 0.068, "dopants": {"Nd": {"effective_coordination_number": 5.57, "oxygen_bond_angstrom": 2.38, "share_of_its_oxygens_on_Si": 0.44, "share_of_its_oxygens_on_Hf": 0.59}, "Sm": {"effective_coordination_number": 4.7, "oxygen_bond_angstrom": 2.3, "share_of_its_oxygens_on_Si": 0.67, "share_of_its_oxygens_on_Hf": 0.11}}, "Si_O_Si_bridges": 40, "oxygens_on_one_Si": 16, "O_O_bonds": 0}, "structure_from_the_learned_potentials": {"cell_angstrom": [10.5, 10.5, 29.0], "elements": "Si Si Si Si O Si O O O O O O O O Si O Si O O O O Si Si O Si O Si Si O Si O Si O O Si O O Si Si O Si O O O Si O Si O O O O O O O O Si O O O Si O O O O O O Si O O O Si O O O O Hf Hf Hf O O Hf O Hf O Hf O O Hf O O Hf Hf O O Hf Hf O O Hf Hf O O O O Hf O O Hf O Hf O O Hf O O O O O O O Hf O O O O Hf Hf O O O O O Hf Hf O O O O O O O O Hf Hf O Sm O O Nd O O O O O O Nd Nd Nd Sm Nd O Nd O O", "tags": "10110101010010101001100110010000001010010001110011011111001011010101111012222222211112211112212111111122111221212121221211121121221112221212222211111111111111111111", "positions_angstrom": [[6.081, 10.263, 11.32], [0.029, 0.477, 6.123], [7.021, 5.173, 13.806], [2.455, 1.944, 9.954], [0.359, 4.674, 5.484], [8.36, 1.593, 10.549], [9.82, 3.483, 7.506], [6.912, 1.158, 11.166], [0.684, 6.24, 7.693], [5.286, 10.068, 12.729], [0.181, 1.954, 5.471], [3.672, 9.9, 7.775], [9.862, 7.634, 9.819], [10.15, 7.222, 5.495], [4.199, 4.092, 9.329], [7.643, 7.976, 5.572], [10.284, 6.273, 9.092], [6.54, 6.491, 7.371], [8.519, 3.264, 5.203], [8.173, 1.284, 14.196], [0.808, 9.189, 11.824], [5.299, 6.483, 8.382], [2.772, 0.63, 7.174], [7.706, 6.53, 13.12], [8.65, 2.595, 13.346], [7.267, 3.893, 7.425], [9.726, 9.904, 8.644], [1.773, 4.561, 10.822], [4.418, 3.445, 7.874], [9.18, 8.419, 5.999], [9.658, 9.838, 5.323], [4.358, 3.107, 6.304], [4.987, 6.878, 5.292], [2.139, 1.494, 8.402], [0.404, 3.593, 15.419], [1.559, 10.446, 6.331], [7.035, 8.912, 11.415], [0.732, 6.16, 6.063], [6.57, 6.749, 5.782], [5.155, 7.929, 9.069], [3.713, 6.039, 5.955], [9.44, 8.628, 7.618], [3.912, 6.239, 7.559], [3.932, 2.698, 10.185], [4.177, 9.227, 9.192], [2.886, 4.962, 9.68], [8.556, 4.02, 8.38], [9.779, 0.637, 7.567], [5.425, 5.412, 13.488], [1.807, 3.035, 14.862], [2.232, 6.563, 5.562], [2.347, 0.627, 10.863], [5.399, 5.237, 9.468], [9.8, 3.346, 14.239], [8.337, 2.905, 9.582], [0.564, 9.118, 14.968], [7.074, 5.351, 5.132], [8.817, 5.601, 8.703], [0.217, 0.195, 15.229], [9.993, 3.36, 5.894], [0.482, 5.459, 10.352], [5.107, 10.264, 10.014], [3.708, 4.437, 5.607], [0.726, 9.775, 9.231], [3.584, 1.677, 6.215], [2.381, 4.678, 12.31], [7.146, 3.866, 5.8], [1.35, 3.012, 10.452], [2.933, 8.739, 10.122], [8.861, 0.135, 9.877], [1.645, 9.672, 10.574], [5.812, 2.971, 5.57], [7.796, 2.789, 19.553], [0.613, 6.693, 23.815], [7.616, 6.692, 23.808], [4.116, 0.074, 22.338], [5.865, 2.738, 23.438], [7.615, 0.075, 22.339], [5.865, 4.209, 22.045], [9.367, 6.737, 21.852], [9.364, 2.738, 23.445], [9.194, 8.246, 18.137], [4.268, 9.677, 18.504], [7.663, 0.305, 20.211], [0.562, 9.365, 18.383], [5.866, 6.736, 21.852], [9.366, 4.209, 22.054], [4.033, 4.678, 18.035], [5.912, 8.43, 18.158], [7.567, 5.622, 20.196], [7.594, 9.546, 18.521], [7.616, 5.323, 22.335], [7.611, 3.886, 23.865], [5.712, 5.84, 18.041], [0.616, 5.325, 22.341], [8.986, 1.116, 16.138], [3.815, 5.075, 16.063], [4.04, 0.7, 20.045], [0.718, 4.524, 18.257], [2.148, 1.69, 19.648], [0.685, 5.555, 20.146], [7.873, 9.889, 16.382], [2.362, 1.489, 21.855], [2.364, 9.462, 22.054], [9.363, 1.613, 19.81], [0.619, 0.321, 20.198], [2.104, 0.456, 18.088], [0.613, 0.076, 22.341], [5.867, 1.486, 21.855], [5.901, 6.957, 19.73], [2.361, 6.74, 21.857], [9.413, 5.458, 18.213], [4.115, 5.324, 22.336], [0.365, 2.882, 19.554], [4.117, 6.69, 23.811], [4.328, 1.967, 14.742], [9.364, 9.46, 22.049], [4.116, 3.883, 23.863], [4.203, 8.207, 20.037], [5.866, 9.458, 22.048], [6.027, 1.771, 19.728], [5.955, 0.428, 18.288], [7.602, 8.121, 20.016], [0.614, 1.443, 23.816], [7.475, 2.205, 16.622], [9.26, 6.828, 19.726], [2.365, 2.737, 23.441], [9.465, 0.382, 18.166], [7.614, 9.134, 23.866], [0.612, 9.135, 23.866], [4.084, 9.749, 16.471], [0.674, 8.48, 16.504], [2.431, 7.05, 19.818], [2.364, 7.988, 23.442], [4.116, 9.132, 23.865], [0.615, 3.886, 23.868], [0.573, 8.068, 19.879], [7.615, 1.443, 23.814], [7.419, 5.283, 15.387], [4.114, 1.441, 23.81], [2.365, 4.21, 22.052], [9.364, 1.489, 21.858], [5.865, 7.986, 23.438], [9.364, 7.987, 23.438], [9.176, 2.071, 11.891], [5.76, 7.697, 12.82], [2.521, 8.474, 18.274], [0.612, 5.011, 16.154], [2.518, 0.943, 15.684], [7.482, 3.728, 13.185], [6.202, 8.309, 14.752], [2.287, 5.919, 18.109], [2.12, 8.977, 14.538], [4.044, 5.587, 20.104], [5.276, 3.191, 18.606], [8.181, 7.546, 15.683], [7.434, 4.226, 17.617], [2.956, 7.485, 16.164], [3.655, 3.998, 14.061], [9.295, 8.192, 11.854], [2.531, 3.27, 18.402], [5.934, 0.251, 14.974], [10.382, 2.68, 16.719], [9.865, 8.326, 14.238]]}, "structure_after_r2SCAN": {"cell_angstrom": [10.5, 10.5, 29.0], "elements": "Si Si Si Si O Si O O O O O O O O Si O Si O O O O Si Si O Si O Si Si O Si O Si O O Si O O Si Si O Si O O O Si O Si O O O O O O O O Si O O O Si O O O O O O Si O O O Si O O O O Hf Hf Hf O O Hf O Hf O Hf O O Hf O O Hf Hf O O Hf Hf O O Hf Hf O O O O Hf O O Hf O Hf O O Hf O O O O O O O Hf O O O O Hf Hf O O O O O Hf Hf O O O O O O O O Hf Hf O Sm O O Nd O O O O O O Nd Nd Nd Sm Nd O Nd O O", "tags": "10110101010010101001100110010000001010010001110011011111001011010101111012222222211112211112212111111122111221212121221211121121221112221212222211111111111111111111", "positions_angstrom": [[5.988, 10.382, 11.22], [0.029, 0.477, 6.123], [6.938, 5.27, 13.568], [2.437, 1.948, 9.953], [0.359, 4.674, 5.484], [8.328, 1.583, 10.473], [9.82, 3.483, 7.506], [6.841, 1.251, 11.038], [0.684, 6.24, 7.693], [5.126, 10.198, 12.574], [0.181, 1.954, 5.471], [3.672, 9.9, 7.775], [9.867, 7.664, 9.773], [10.15, 7.222, 5.495], [4.179, 4.098, 9.318], [7.643, 7.976, 5.572], [10.263, 6.295, 9.061], [6.54, 6.491, 7.371], [8.519, 3.264, 5.203], [7.741, 1.327, 13.951], [0.669, 9.231, 11.786], [5.299, 6.483, 8.382], [2.772, 0.63, 7.174], [7.583, 6.633, 12.878], [8.417, 2.576, 13.164], [7.267, 3.893, 7.425], [9.726, 9.904, 8.644], [1.705, 4.582, 10.746], [4.418, 3.445, 7.874], [9.18, 8.419, 5.999], [9.658, 9.838, 5.323], [4.358, 3.107, 6.304], [4.987, 6.878, 5.292], [2.139, 1.494, 8.402], [0.187, 3.623, 15.3], [1.559, 10.446, 6.331], [6.93, 9.033, 11.307], [0.732, 6.16, 6.063], [6.57, 6.749, 5.782], [5.109, 7.914, 9.112], [3.713, 6.039, 5.955], [9.44, 8.628, 7.618], [3.912, 6.239, 7.559], [3.904, 2.718, 10.198], [4.13, 9.224, 9.187], [2.858, 4.965, 9.643], [8.556, 4.02, 8.38], [9.779, 0.637, 7.567], [5.343, 5.429, 13.26], [1.57, 3.026, 14.763], [2.232, 6.563, 5.562], [2.3, 0.65, 10.892], [5.383, 5.239, 9.474], [9.508, 3.086, 14.283], [8.339, 2.908, 9.556], [0.229, 9.238, 14.72], [7.074, 5.351, 5.132], [8.817, 5.601, 8.703], [-0.092, 0.309, 15.017], [9.993, 3.36, 5.894], [0.419, 5.447, 10.294], [5.047, 10.336, 9.904], [3.708, 4.437, 5.607], [0.734, 9.812, 9.211], [3.584, 1.677, 6.215], [2.231, 4.792, 12.242], [7.146, 3.866, 5.8], [1.322, 3.018, 10.424], [2.905, 8.769, 10.167], [8.825, 0.109, 9.858], [1.588, 9.696, 10.589], [5.812, 2.971, 5.57], [7.461, 2.97, 19.232], [0.26, 6.878, 23.462], [7.263, 6.877, 23.455], [3.762, 0.259, 21.985], [5.512, 2.923, 23.085], [7.262, 0.261, 21.986], [5.512, 4.394, 21.693], [9.014, 6.922, 21.5], [9.011, 2.923, 23.092], [8.828, 8.391, 17.78], [3.952, 9.813, 18.169], [7.319, 0.494, 19.865], [0.216, 9.551, 18.033], [5.513, 6.921, 21.5], [9.013, 4.394, 21.701], [3.706, 4.872, 17.775], [5.602, 8.601, 17.85], [7.221, 5.792, 19.848], [7.271, 9.729, 18.19], [7.263, 5.508, 21.982], [7.258, 4.071, 23.513], [5.407, 6.016, 17.728], [0.262, 5.51, 21.988], [8.698, 1.354, 15.859], [3.511, 5.321, 15.812], [3.7, 0.862, 19.692], [0.376, 4.667, 17.97], [1.813, 1.84, 19.276], [0.327, 5.753, 19.821], [7.591, 10.063, 16.092], [2.009, 1.674, 21.503], [2.011, 9.647, 21.701], [9.038, 1.817, 19.463], [0.286, 0.479, 19.841], [1.752, 0.658, 17.67], [0.26, 0.261, 21.988], [5.514, 1.671, 21.502], [5.581, 7.147, 19.395], [2.008, 6.925, 21.504], [9.068, 5.618, 17.877], [3.762, 5.509, 21.984], [0.061, 3.065, 19.338], [3.764, 6.876, 23.458], [4.114, 1.948, 14.562], [9.011, 9.645, 21.696], [3.763, 4.068, 23.511], [3.866, 8.378, 19.701], [5.513, 9.643, 21.696], [5.695, 1.936, 19.36], [5.617, 0.601, 17.914], [7.283, 8.306, 19.702], [0.261, 1.628, 23.463], [7.211, 2.414, 16.394], [8.924, 7.001, 19.375], [2.012, 2.923, 23.088], [9.132, 0.549, 17.853], [7.26, 9.319, 23.513], [0.259, 9.321, 23.514], [3.788, 9.762, 16.148], [0.329, 8.53, 16.219], [2.062, 7.248, 19.479], [2.011, 8.173, 23.089], [3.763, 9.318, 23.512], [0.262, 4.071, 23.515], [0.205, 8.259, 19.533], [7.262, 1.628, 23.462], [7.297, 5.394, 15.157], [3.761, 1.626, 23.457], [2.012, 4.395, 21.699], [9.011, 1.674, 21.506], [5.512, 8.171, 23.085], [9.011, 8.172, 23.086], [9.142, 2.019, 11.825], [5.501, 7.724, 12.551], [2.17, 8.678, 17.971], [0.367, 5.119, 15.851], [2.274, 0.87, 15.27], [7.462, 3.862, 12.908], [5.955, 8.347, 14.535], [1.938, 6.11, 17.798], [1.789, 9.108, 14.296], [3.701, 5.771, 19.773], [4.968, 3.377, 18.261], [7.918, 7.685, 15.447], [7.096, 4.431, 17.381], [2.568, 7.589, 15.896], [3.522, 4.035, 13.92], [9.098, 8.288, 11.702], [2.222, 3.481, 18.169], [5.686, 0.247, 14.793], [10.116, 2.884, 16.682], [9.522, 8.464, 14.0]]}, "notes_on_the_results": {"known_limit": "Where our DFT code holds a lanthanide's 4f shell in the core, it uses pslibrary's PAW files with an added f projector. That projector was set by agreement with VASP, so a repeat in VASP isn't wholly independent. "}, "run_times": ["melt and quench of 2 cells with the learned potential PET-MAD, 64 runs (164 atoms): 2,916 to 4,838 s each on 4 vCPUs (AMD EPYC, Intel Xeon).", "r²SCAN relaxation in our DFT code, 128 runs (164 atoms): 154 to 1,115 s each on 16 vCPUs (AMD EPYC, Intel Xeon).", "HSE06 single point in our DFT code, 4 runs (164 atoms): 474 to 1,267 s each on 16 vCPUs (AMD EPYC, Intel Xeon)."]}